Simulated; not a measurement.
{"reaction": "Fe(triaz)2 → Fe(triaz) + triaz", "what": "Loss of triaz from bis(1,3-diisopropyltriazenido)iron as a radical, in the gas", "ligands": {"triaz": "1,3-diisopropyltriazenido"}, "about": "Each species is calculated as one uncharged molecule in vacuum, in its lowest form found, whatever its form in a real solid, liquid or vapour. Molecules are chosen to fill series, and some have never been made.", "series": ["Loss of triaz from M(triaz)2 as a radical, in the gas", "Loss of X from FeX2 as a radical, in the gas"], "method": {"program": "The DFT code, in Gaussian basis sets, with all electrons and scalar relativity (X2C).", "structures": "Shapes, conformers and spins were searched with the learned potential OrbMol-v2. The lowest few of each spin were then relaxed in PBE0-D3(BJ), which also gave the harmonic vibrations. That used x2c-TZVPPall on C and H, and the energies' basis on other atoms.", "energies": "Single points on those structures, each with a search for lower electronic states, in x2c-TZVPPall (quadruple zeta from K on) with added diffuse functions, and with no counterpoise correction. Open shells are unrestricted, and so is a singlet where that lowers it. Each species has the spin that is lowest in ωB97M-V, which is the main method. ωB97M(2) is a double hybrid. Its second-order term can fail badly for a partly filled d shell, above all in the first row.", "thermal_terms": "An ideal gas at 1 bar, of rigid rotors with PBE0-D3(BJ)'s unscaled harmonic vibrations. The entropy of modes under about 100 cm⁻¹ is damped by Grimme's formula. Only one conformer counts, so entropies and free energies of floppy molecules are rough. All the methods share these terms, and the spin–orbit shift.", "charges_and_bond_orders": "Intrinsic charges and spin populations come from the DFT code's own form of intrinsic atomic orbitals, and bond orders are Wiberg–Mayer indices in similar orbitals.", "spin_orbit_coupling": "Only degenerate radicals' first-order lowering is counted, from their PBE0 orbitals, or for a free atom from the DFT code's built-in PBE atom."}, "check_against_measurements": "This reaction counts as unchecked, as the check had too few cases like it. On 30 measured transition metals' bond enthalpies (nearly all to F, Cl or methyl, and none of them to Zr or Hf), ωB97M-V is off by a mean of 18 kJ/mol (4.8%), and passes the marks that were set beforehand.", "check_of_the_search": "Of 139 random reactions that were searched again, with 2.5 times the effort and other random starts, 0 of 263 species and 2 of 32 saddles came out over 4 kJ/mol lower. The largest fall in a barrier was 41 kJ/mol (13%). The reaction enthalpies moved by a mean of 0.1 kJ/mol (0.04%). That leaves out 1 whose repeat hadn't ended.", "doubts": ["Some of these results are doubtful; see the notes after them."], "products_less_reactants": {"enthalpy_at_298_K_kJ_per_mol": {"ωB97M-V": 408.2, "PBE0-D3(BJ)": 405.7, "r²SCAN-D4": 382.9, "ωB97M(2)": 415.2}, "agreement": "The 4 values agree on its sign. They span 32 kJ/mol, or 8% of ωB97M-V's.", "its_parts_kJ_per_mol": {"ωB97M-V electronic energy": 416.0, "spin–orbit shift": 0.0, "PBE0-D3(BJ) zero-point energy": -7.0, "heating to 298 K": -0.8}, "PBE0-D3(BJ)_entropy_at_298_K_J_per_mol_K": 194, "ωB97M-V_Gibbs_energy_at_1_bar_kJ_per_mol": {"298 K": 350, "500 K": 308, "700 K": 266}, "D3(BJ)_dispersion's_part_of_PBE0's_value_kJ_per_mol": 22.5}, "the_broken_bond_in_PBE0-D3(BJ)": {"ligand": "triaz", "binds": "by 2 of its 2 possible donor atoms", "distances_Å": {"Fe–N": [2.031, 2.033]}, "sum_of_those_bonds'_orders": 0.74, "ligand's_intrinsic_charge_e": -0.56, "ligand's_Bader_charge_e": -0.65, "electronic_energy_to_part_the_unrelaxed_fragments_kJ_per_mol": 446, "their_relaxation_afterwards_kJ_per_mol": {"the rest": -1, "the ligand": -32}}, "ceilings_on_the_rate": {"method": "A rough ceiling, as no path was searched: the equilibrium constant, times the rate at which the two products would rejoin if every collision of hard spheres 5 Å across did so, and at most kT/h. A barrier to rejoining, a change of spin or the need to line up makes the real rate lower, perhaps by powers of ten. It's the forward rate alone, in the high-pressure limit, so a small molecule at a reactor's pressure can be far slower, and a surface far faster. The rates aren't checked against measurements, and an error of 10 kJ/mol changes one 8-fold at 300 °C. The methods share their entropies, whose error can be tenfold too, and isn't in the spread.", "200 °C": {"log10_of_the_rate_per_s": {"ωB97M-V": -25.0, "PBE0-D3(BJ)": -24.7, "r²SCAN-D4": -22.2, "ωB97M(2)": -25.7}, "spread_across_methods_in_powers_of_ten": 3.6, "in_ωB97M-V": {"set_by": "the products' parting", "ΔH_kJ_per_mol": 406, "log10_of_the_prefactor_of_exp(−ΔH/RT)_per_s": 19.9}}, "300 °C": {"log10_of_the_rate_per_s": {"ωB97M-V": -17.0, "PBE0-D3(BJ)": -16.8, "r²SCAN-D4": -14.7, "ωB97M(2)": -17.7}, "spread_across_methods_in_powers_of_ten": 2.9, "in_ωB97M-V": {"set_by": "the products' parting", "ΔH_kJ_per_mol": 405, "log10_of_the_prefactor_of_exp(−ΔH/RT)_per_s": 19.8}}, "400 °C": {"log10_of_the_rate_per_s": {"ωB97M-V": -11.5, "PBE0-D3(BJ)": -11.3, "r²SCAN-D4": -9.5, "ωB97M(2)": -12.0}, "spread_across_methods_in_powers_of_ten": 2.5, "in_ωB97M-V": {"set_by": "the products' parting", "ΔH_kJ_per_mol": 403, "log10_of_the_prefactor_of_exp(−ΔH/RT)_per_s": 19.8}}}, "species": [{"species": "Fe(triaz)2", "name": "bis(1,3-diisopropyltriazenido)iron", "formula": "C12H28FeN6", "spin": "quintet", "⟨S²⟩_in_ωB97M-V": 6.015, "spins_tried": ["singlet", "triplet", "quintet"], "electronic_energies_of_other_low_spins_over_this_one_kJ_per_mol": {"triplet": {"ωB97M-V": 27.8, "PBE0-D3(BJ)": 36.8, "r²SCAN-D4": 19.6, "ωB97M(2)": 6.8}}, "starts_relaxed": {"by the learned potential": 126, "by DFT, until clearly higher": 7}, "in_PBE0-D3(BJ)": {"bonds_to_the_centre": [{"ligand": "triaz", "count": 2, "binds": "by 2 of its 2 possible donor atoms", "distances_Å": {"Fe–N": [2.031, 2.033]}, "sum_of_those_bonds'_orders": 0.74, "ligand's_intrinsic_charge_e": -0.56}], "angles_degrees": {"N–Fe–N": [62, 134, 135, 139, 141]}, "centre's_charge_e": {"intrinsic": 1.12, "Bader": 1.3}, "centre's_intrinsic_spin_population": 3.67, "dipole_moment_D": 0.01, "highest_filled_level_eV": -5.83, "orbital_gap_eV": 4.76, "zero_point_energy_kJ_per_mol": 1069.8, "entropy_at_298_K_J_per_mol_K": 724, "strongest_harmonic_infrared_bands_[cm⁻¹,km/mol]": [[355, 229], [1394, 1198], [3044, 214], [3122, 261], [3132, 203]], "atoms_Å": "Fe 0.000 0.000 0.000; C -2.220 -3.033 -1.180; C -0.702 -3.092 -1.109; C -0.232 -3.908 0.085; N -0.162 -1.753 -1.016; N 0.498 -1.327 -2.037; N 0.872 -0.110 -1.831; C 1.665 0.508 -2.871; C 3.068 0.786 -2.351; C 0.983 1.784 -3.337; H -2.621 -2.541 -0.290; H -2.648 -4.036 -1.236; H -2.545 -2.469 -2.055; H -0.314 -3.538 -2.031; H -0.565 -3.442 1.016; H 0.857 -3.971 0.109; H -0.638 -4.921 0.049; H 1.722 -0.201 -3.704; H 3.025 1.450 -1.484; H 3.557 -0.140 -2.046; H 3.680 1.266 -3.117; H -0.009 1.570 -3.737; H 1.570 2.280 -4.113; H 0.868 2.479 -2.501; C 2.678 0.975 2.728; C 1.308 0.406 3.065; C 1.402 -1.049 3.495; N 0.436 0.513 1.916; N -0.559 1.325 2.022; N -1.216 1.348 0.914; C -2.401 2.178 0.881; C -3.640 1.304 0.761; C -2.299 3.158 -0.276; H 3.356 0.891 3.579; H 2.602 2.026 2.447; H 3.118 0.430 1.888; H 0.860 0.997 3.871; H 1.795 -1.661 2.678; H 2.067 -1.161 4.353; H 0.419 -1.438 3.765; H -2.439 2.731 1.826; H -3.592 0.703 -0.151; H -4.546 1.912 0.720; H -3.718 0.624 1.611; H -1.425 3.802 -0.164; H -3.189 3.788 -0.334; H -2.203 2.618 -1.222"}}, {"species": "Fe(triaz)", "name": "(1,3-diisopropyltriazenido)iron", "formula": "C6H14FeN3", "spin": "quartet", "⟨S²⟩_in_ωB97M-V": 3.994, "spins_tried": ["doublet", "quartet", "sextet"], "electronic_energies_of_other_low_spins_over_this_one_kJ_per_mol": {"sextet": {"ωB97M-V": 8.5, "PBE0-D3(BJ)": -20.0, "r²SCAN-D4": -2.4, "ωB97M(2)": -2.9}}, "starts_relaxed": {"by the learned potential": 74, "by DFT, until clearly higher": 8}, "in_PBE0-D3(BJ)": {"bonds_to_the_centre": [{"ligand": "triaz", "count": 1, "binds": "by 2 of its 2 possible donor atoms", "distances_Å": {"Fe–N": [2.021, 2.021]}, "sum_of_those_bonds'_orders": 0.82, "ligand's_intrinsic_charge_e": -0.5}], "angles_degrees": {"N–Fe–N": [63]}, "centre's_charge_e": {"intrinsic": 0.5, "Bader": 0.62}, "centre's_intrinsic_spin_population": 2.94, "dipole_moment_D": 0.98, "highest_filled_level_eV": -4.33, "orbital_gap_eV": 2.43, "zero_point_energy_kJ_per_mol": 533.6, "entropy_at_298_K_J_per_mol_K": 479, "strongest_harmonic_infrared_bands_[cm⁻¹,km/mol]": [[1350, 102], [1398, 524], [1410, 138], [3121, 135], [3133, 96]], "atoms_Å": "Fe 0.000 0.000 0.000; C 1.224 -2.312 -2.937; C 1.479 -2.633 -1.472; C 2.935 -2.408 -1.099; N 0.629 -1.814 -0.632; N -0.272 -2.432 0.046; N -0.970 -1.609 0.745; C -2.031 -2.184 1.546; C -3.383 -1.727 1.022; C -1.838 -1.793 3.002; H 1.863 -2.916 -3.585; H 1.436 -1.259 -3.136; H 0.182 -2.503 -3.200; H 1.213 -3.678 -1.282; H 3.595 -3.009 -1.727; H 3.202 -1.357 -1.235; H 3.113 -2.670 -0.056; H -1.958 -3.272 1.451; H -3.457 -0.637 1.064; H -4.195 -2.145 1.621; H -3.522 -2.037 -0.015; H -2.633 -2.208 3.625; H -0.879 -2.152 3.377; H -1.858 -0.705 3.108"}}, {"species": "triaz", "name": "the neutral radical of the 1,3-diisopropyltriazenido ligand", "formula": "C6H14N3", "smiles": "CC(C)[N]N=NC(C)C", "spin": "doublet", "⟨S²⟩_in_ωB97M-V": 0.764}], "notes_on_the_results": {"doubts": ["The methods disagree on the spin of Fe(triaz): the sextet is lower in PBE0-D3(BJ) and r²SCAN-D4 and ωB97M(2). Every value is for the quartet."]}, "run_times": ["search over shapes, conformers and spins, with the learned potential OrbMol-v2, 3 runs (23 to 47 atoms): 96 to 944 s each on 4 vCPUs (AMD EPYC, Intel Xeon).", "PBE0-D3(BJ) relaxations and vibrations, in the DFT code (47 atoms): 6,129 s on 32 vCPUs (AMD EPYC).", "single points in four functionals, with PBE0's charges and bond orders, in the DFT code, 2 runs (47 atoms): 576 to 861 s each on 32 vCPUs (AMD EPYC).", "PBE0-D3(BJ) relaxations and vibrations, in the DFT code, 2 runs (23 to 24 atoms): 204 to 5,843 s each on 8 vCPUs (AMD EPYC).", "single points in four functionals, with PBE0's charges and bond orders, in the DFT code, 3 runs (23 to 24 atoms): 75 to 1,273 s each on 8 vCPUs (AMD EPYC).", "PBE0-D3(BJ) single points of the two unrelaxed fragments, in the DFT code (24 atoms): 59 s on 16 vCPUs (AMD EPYC)."]}